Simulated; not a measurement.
{"material": "amorphous SiO₂/largely crystalline HfO₂ with an oxide layer of 50% B and 50% Ra", "family": "dipole layers between amorphous silica and largely crystalline hafnia", "design": {"dopant": "Ra", "codopant": "B", "share": 50}, "added_cations_1e14_per_cm2": {"B": 3.63, "Ra": 3.63}, "method": "Learned potentials made this structure. NEP89 quenched the two films, and PET-MAD relaxed them, and then, with every mass set to 25 u, melted the middle of the stack at 5000 K, held it at 3200 K for 4.5 ps, cooled it to 1400 K in 9 ps and then to 100 K, and relaxed it. r²SCAN at 500 eV (PAW, Γ point, dipole correction) then relaxed it for up to 12 steps, towards 0.12 eV/Å. Atoms tagged 0 stayed where the potentials put them, and those tagged 2 moved as one body. The undoped stacks' and crystalline oxides' values were calculated beforehand in the DFT code, with the same PAW files. A threshold shift is the vacuum step of a blank, which is the same stack with a layer of HfO₂, less this stack's.", "check_against_measurements": "This method missed its check: for six elements, differences between mean shifts were 0.32 V off, where 0.25 was allowed and predicting no change gives 0.44. That supports a large change's direction, and not its size. The other quantities are unchecked. No measured shift was compared for B. No measured shift was compared for Ra.", "limits": "There is no silicon channel, gate metal or fixed charge, and the layer was put at the interface by hand. The potentials have no explicit long-range electrostatics. PET-MAD's energies favour large dipoles more than r²SCAN's do, so it probably exaggerates differences between layers. The slab's free faces can set its gap. The melt's height is fixed by an assumed volume for each oxide, which the added thickness mostly repeats.", "note": "This is one small glass. Its step scatters from glass to glass by 0.6 to 1.2 V, depending on the layer, so only the mean of many is a prediction. A state's shares are as the DFT code divides it among the atoms, and another division would give other shares.", "zero_of_the_shifts": "The blank only adds HfO₂ to HfO₂, which should shift nothing, yet its vacuum step lies 0.26 ± 0.05 V from that of the stack with no layer, for an unknown cause. So the zero of these shifts is unsure by about that much, and those from the blank were mostly more negative than the measured ones.", "threshold_shift_of_all_cells_V": {"mean": -0.933, "standard_error": 0.08, "cells": 128, "mean_from_the_stack_with_no_layer": -0.669}, "r2SCAN": {"vacuum_step_hafnia_less_silica_eV": -1.167, "slab_gap_eV": 4.046, "highest_filled_state_shares": {"O": 0.92, "Si": 0.02, "Hf": 0.01, "B": 0.01, "Ra": 0.04}, "lowest_empty_state_shares": {"O": 0.4, "Si": 0.0, "Hf": 0.6, "B": 0.0, "Ra": 0.0}, "threshold_shift_V": -0.833, "largest_force_left_eV_per_angstrom": 0.082, "dopants": {"B": {"effective_coordination_number": 2.9, "oxygen_bond_angstrom": 1.367, "share_of_its_oxygens_on_Si": 0.2, "share_of_its_oxygens_on_Hf": 0.6}, "Ra": {"effective_coordination_number": 5.36, "oxygen_bond_angstrom": 2.785, "share_of_its_oxygens_on_Si": 0.16, "share_of_its_oxygens_on_Hf": 0.79}}, "Si_O_Si_bridges": 46, "oxygens_on_one_Si": 4, "O_O_bonds": 0}, "HSE06_on_that_structure": {"vacuum_step_hafnia_less_silica_eV": -1.271, "slab_gap_eV": 5.111}, "structure_from_the_learned_potentials": {"cell_angstrom": [10.5, 10.5, 29.0], "elements": "O O O O Si O O Si O O O Si O O Si O O Si O O O O O O O O O O Si O Si O Si O O Si O Si O O O O Si O Si O O Si O O Si Si Si O O Si O O O O O Si Si O Si Si O Si Si Si O O O O O O O O O O O Hf Hf O Hf Hf O O O O O O O O O O O O O Hf O Hf O Hf O O O Hf O O O O Hf O O O O O Hf O Hf O Hf Hf Hf Hf Hf Hf Hf Hf O O O Hf Hf O O Hf O O O Hf O Hf O B O B Ra O O O O B O O Ra Ra O O Ra B", "tags": "101111010100111100110011010010011000100010010101010101110000000101001001112111112221212111222121222222121211122211112212112111112122122222221112111111111111111111", "positions_angstrom": [[1.413, 1.916, 9.775], [8.316, 8.392, 5.252], [3.746, 5.178, 11.939], [2.013, 0.323, 11.698], [2.591, 1.674, 10.906], [8.682, 4.894, 12.067], [6.318, 6.711, 5.074], [3.464, 3.961, 12.98], [1.421, 1.264, 5.327], [6.423, 0.738, 9.975], [6.534, 1.057, 5.752], [5.37, 5.598, 5.765], [4.298, 9.587, 10.046], [4.383, 5.202, 9.442], [8.71, 8.951, 11.29], [10.403, 3.065, 12.404], [9.181, 1.003, 5.394], [1.27, 0.757, 8.624], [7.978, 10.229, 11.941], [7.962, 2.355, 11.442], [0.269, 9.429, 5.528], [5.67, 9.144, 5.56], [8.16, 7.539, 11.936], [3.246, 7.478, 8.825], [2.613, 5.385, 7.368], [6.455, 5.544, 11.076], [7.86, 4.992, 7.93], [8.038, 2.604, 7.11], [4.853, 5.735, 10.904], [3.978, 0.631, 5.528], [2.709, 4.539, 5.984], [8.878, 6.21, 9.831], [3.598, 8.179, 10.243], [3.137, 3.019, 6.281], [5.168, 0.045, 7.826], [8.206, 8.943, 8.152], [1.112, 9.857, 9.419], [0.126, 0.5, 5.911], [1.202, 4.577, 5.392], [2.591, 0.856, 7.698], [2.54, 4.137, 14.253], [9.595, 8.329, 7.574], [6.825, 8.054, 5.835], [4.703, 7.334, 11.034], [2.78, 1.459, 6.196], [3.943, 1.533, 9.986], [8.992, 4.563, 5.59], [7.991, 6.073, 11.194], [10.44, 6.802, 5.6], [2.968, 2.719, 12.053], [10.389, 5.257, 6.073], [1.254, 9.546, 11.004], [3.793, 6.082, 8.209], [10.305, 9.136, 11.616], [9.485, 3.725, 9.821], [7.109, 1.001, 11.409], [3.939, 5.173, 5.096], [8.042, 10.459, 7.587], [7.034, 8.044, 7.464], [0.086, 0.824, 7.523], [4.993, 6.322, 7.166], [9.786, 8.22, 5.958], [7.77, 4.099, 6.58], [8.287, 8.954, 9.743], [9.235, 4.966, 8.799], [4.944, 0.396, 9.392], [6.305, 4.276, 5.922], [5.329, 0.082, 6.203], [9.234, 3.417, 11.434], [7.97, 1.132, 6.475], [10.423, 5.112, 7.707], [2.253, 8.286, 11.156], [4.773, 5.417, 18.19], [9.946, 3.563, 20.246], [5.833, 7.035, 23.872], [10.08, 7.065, 20.188], [4.727, 3.529, 20.297], [7.632, 5.562, 18.688], [4.879, 8.823, 18.268], [4.892, 1.53, 18.171], [8.595, 1.783, 22.11], [1.875, 8.78, 23.499], [4.462, 0.032, 22.399], [8.768, 3.873, 16.405], [9.709, 3.533, 22.399], [5.941, 5.123, 19.749], [5.873, 5.278, 21.916], [2.161, 5.971, 17.343], [7.726, 8.356, 18.976], [10.195, 5.218, 18.237], [8.274, 7.029, 23.925], [3.023, 0.031, 23.923], [3.346, 5.282, 22.111], [6.867, 2.574, 16.863], [0.582, 7.033, 23.871], [1.981, 0.042, 20.07], [5.833, 3.531, 23.874], [0.625, 8.779, 21.914], [3.023, 3.531, 23.926], [1.874, 5.281, 23.498], [8.274, 0.03, 23.923], [7.127, 8.78, 23.5], [2.294, 8.81, 18.173], [1.875, 1.779, 23.499], [1.541, 6.959, 15.209], [0.623, 5.282, 21.912], [9.958, 10.42, 20.235], [0.919, 8.758, 19.79], [5.05, 7.048, 20.196], [3.346, 1.782, 22.11], [8.597, 8.78, 22.11], [8.594, 5.282, 22.109], [9.041, 6.987, 18.167], [7.194, 3.32, 19.662], [1.871, 3.538, 19.446], [10.163, 8.878, 18.112], [8.274, 3.533, 23.926], [5.873, 1.773, 21.917], [3.63, 7.117, 18.41], [0.623, 1.772, 21.915], [3.38, 0.022, 18.493], [4.668, 0.034, 20.271], [7.126, 1.779, 23.501], [6.06, 8.938, 19.856], [5.816, 0.777, 16.451], [0.935, 5.253, 19.833], [0.815, 1.743, 19.642], [8.805, 3.69, 18.504], [4.46, 3.532, 22.403], [5.877, 1.848, 19.885], [3.023, 7.031, 23.924], [5.874, 8.779, 21.916], [1.908, 1.32, 17.918], [9.712, 0.032, 22.397], [7.126, 5.281, 23.501], [3.346, 8.781, 22.109], [0.583, 3.533, 23.868], [4.461, 7.033, 22.4], [5.833, 0.032, 23.872], [0.582, 0.031, 23.871], [9.595, 1.721, 18.343], [8.723, 10.313, 18.531], [5.594, 1.939, 14.649], [9.711, 7.032, 22.397], [2.175, 6.908, 19.881], [7.559, 3.408, 16.045], [6.964, 3.885, 14.86], [5.828, 0.8, 13.79], [1.576, 9.514, 15.548], [8.721, 7.126, 16.291], [5.99, 10.202, 14.516], [3.716, 7.26, 16.233], [7.374, 10.237, 16.979], [2.444, 6.676, 16.16], [3.914, 0.051, 16.409], [5.876, 1.078, 12.479], [10.456, 4.885, 14.386], [6.392, 7.663, 15.51], [7.184, 0.262, 19.767], [5.045, 3.92, 13.517], [3.197, 3.537, 16.979], [5.881, 3.283, 14.307]]}, "structure_after_r2SCAN": {"cell_angstrom": [10.5, 10.5, 29.0], "elements": "O O O O Si O O Si O O O Si O O Si O O Si O O O O O O O O O O Si O Si O Si O O Si O Si O O O O Si O Si O O Si O O Si Si Si O O Si O O O O O Si Si O Si Si O Si Si Si O O O O O O O O O O O Hf Hf O Hf Hf O O O O O O O O O O O O O Hf O Hf O Hf O O O Hf O O O O Hf O O O O O Hf O Hf O Hf Hf Hf Hf Hf Hf Hf Hf O O O Hf Hf O O Hf O O O Hf O Hf O B O B Ra O O O O B O O Ra Ra O O Ra B", "tags": "101111010100111100110011010010011000100010010101010101110000000101001001112111112221212111222121222222121211122211112212112111112122122222221112111111111111111111", "positions_angstrom": [[1.428, 1.904, 9.77], [8.316, 8.392, 5.252], [4.018, 5.015, 12.076], [2.029, 0.266, 11.659], [2.601, 1.625, 10.898], [8.758, 4.833, 12.056], [6.318, 6.711, 5.074], [3.681, 3.744, 13.047], [1.421, 1.264, 5.327], [6.47, 0.709, 9.939], [6.534, 1.057, 5.752], [5.37, 5.598, 5.765], [4.428, 9.51, 10.082], [4.354, 5.194, 9.461], [8.747, 8.896, 11.27], [10.432, 2.852, 12.24], [9.181, 1.003, 5.394], [1.27, 0.757, 8.624], [8.109, 10.237, 11.883], [7.902, 2.358, 11.421], [0.269, 9.429, 5.528], [5.67, 9.144, 5.56], [8.198, 7.496, 11.936], [3.295, 7.487, 8.824], [2.613, 5.385, 7.368], [6.542, 5.524, 11.0], [7.86, 4.992, 7.93], [8.038, 2.604, 7.11], [4.927, 5.656, 10.919], [3.978, 0.631, 5.528], [2.709, 4.539, 5.984], [8.959, 6.204, 9.836], [3.664, 8.135, 10.264], [3.137, 3.019, 6.281], [5.168, 0.045, 7.826], [8.206, 8.943, 8.152], [1.126, 9.836, 9.381], [0.126, 0.5, 5.911], [1.202, 4.577, 5.392], [2.591, 0.856, 7.698], [2.789, 3.863, 14.337], [9.595, 8.329, 7.574], [6.825, 8.054, 5.835], [4.694, 7.242, 11.098], [2.78, 1.459, 6.196], [3.946, 1.452, 9.968], [8.992, 4.563, 5.59], [8.076, 6.026, 11.197], [10.44, 6.802, 5.6], [3.042, 2.644, 12.03], [10.389, 5.257, 6.073], [1.28, 9.497, 10.958], [3.793, 6.082, 8.209], [10.348, 9.027, 11.548], [9.44, 3.686, 9.769], [7.149, 0.952, 11.379], [3.939, 5.173, 5.096], [8.042, 10.459, 7.587], [7.034, 8.044, 7.464], [0.086, 0.824, 7.523], [4.993, 6.322, 7.166], [9.786, 8.22, 5.958], [7.77, 4.099, 6.58], [8.271, 8.9, 9.736], [9.235, 4.966, 8.799], [4.983, 0.348, 9.402], [6.305, 4.276, 5.922], [5.329, 0.082, 6.203], [9.232, 3.342, 11.38], [7.97, 1.132, 6.475], [10.423, 5.112, 7.707], [2.294, 8.254, 11.127], [5.082, 4.582, 18.047], [10.25, 2.742, 20.083], [6.188, 6.191, 23.718], [10.398, 6.232, 20.03], [5.051, 2.683, 20.16], [7.951, 4.719, 18.59], [5.205, 7.965, 18.124], [5.167, 0.737, 18.043], [8.951, 0.939, 21.956], [2.231, 7.936, 23.345], [4.817, -0.812, 22.245], [9.106, 2.997, 16.225], [10.065, 2.689, 22.245], [6.248, 4.274, 19.593], [6.229, 4.434, 21.762], [2.417, 5.143, 17.323], [8.041, 7.544, 18.817], [10.461, 4.402, 18.053], [8.63, 6.185, 23.771], [3.378, -0.813, 23.769], [3.702, 4.438, 21.957], [7.163, 1.827, 16.738], [0.938, 6.189, 23.717], [2.297, -0.769, 19.941], [6.188, 2.687, 23.72], [0.981, 7.935, 21.76], [3.379, 2.687, 23.773], [2.23, 4.437, 23.345], [8.63, -0.814, 23.769], [7.483, 7.936, 23.346], [2.61, 7.984, 18.082], [2.231, 0.935, 23.345], [1.61, 6.396, 15.391], [0.979, 4.438, 21.758], [10.267, 9.567, 20.072], [1.213, 7.928, 19.629], [5.379, 6.204, 20.062], [3.702, 0.938, 21.956], [8.953, 7.936, 21.956], [8.95, 4.438, 21.955], [9.302, 6.16, 17.961], [7.502, 2.468, 19.5], [2.16, 2.701, 19.306], [10.446, 8.05, 17.922], [8.63, 2.688, 23.772], [6.229, 0.929, 21.763], [3.939, 6.271, 18.3], [0.978, 0.928, 21.761], [3.701, -0.808, 18.368], [4.989, -0.813, 20.123], [7.482, 0.935, 23.347], [6.379, 8.097, 19.702], [6.09, 0.073, 16.305], [1.242, 4.446, 19.632], [1.125, 0.913, 19.478], [9.103, 2.863, 18.347], [4.816, 2.688, 22.249], [6.192, 1.015, 19.735], [3.379, 6.187, 23.77], [6.23, 7.935, 21.762], [2.179, 0.443, 17.755], [10.067, -0.812, 22.244], [7.482, 4.437, 23.347], [3.702, 7.937, 21.955], [0.938, 2.689, 23.714], [4.817, 6.189, 22.246], [6.189, -0.812, 23.718], [0.938, -0.813, 23.717], [9.89, 0.886, 18.195], [9.008, 9.486, 18.367], [5.537, 1.462, 14.67], [10.067, 6.188, 22.243], [2.5, 6.082, 19.792], [7.859, 2.628, 15.892], [7.248, 3.144, 14.73], [5.887, 0.424, 13.71], [1.756, 8.912, 15.616], [8.79, 6.223, 16.134], [6.205, 9.78, 14.286], [3.908, 6.454, 16.151], [7.648, 9.482, 16.792], [2.605, 5.955, 16.169], [4.268, -0.802, 16.295], [5.913, 0.884, 12.442], [10.517, 4.494, 14.423], [6.434, 7.131, 15.444], [7.49, -0.574, 19.606], [5.267, 3.499, 13.509], [3.446, 2.732, 16.844], [6.03, 2.743, 14.277]]}, "run_times": ["melt and quench of 2 cells with the learned potential PET-MAD, 64 runs (162 atoms): 3,363 to 5,382 s each on 4 vCPUs (AMD EPYC).", "r²SCAN relaxation, 128 runs (162 atoms): 277 to 1,927 s each on 16 vCPUs (AMD EPYC, Intel Xeon).", "HSE06 single point, 4 runs (162 atoms): 402 to 919 s each on 16 vCPUs (AMD EPYC, Intel Xeon)."]}